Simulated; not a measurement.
{"formula": "Ba3IrO6", "space_group": "C2/m", "property": "Bader charges", "method": {"name": "r²SCAN, with Bader's analysis of the density", "program": "our DFT code", "known_error": "In our tests on over 100 crystals, our DFT code's and VASP's mean charges of an element differed by 0.01 e in the median, and by about 0.3 e at most, in perchlorates, where our DFT code's match a calculation with all the electrons."}, "notes": ["A Bader charge is not an oxidation state: in a salt it's usually smaller, and in an alloy it also counts how the atoms share the space.", "Our own script averages the atoms' charges, and gives any maximum of the density on a bond between two like atoms of a non-metal or metalloid to those atoms.", "The values leave out spin–orbit coupling.", "The remaining notes are on the crystal's structure and ground state.", "With spin–orbit coupling a gap in r²SCAN is usually too narrow, so it needn't be nearer the real one than the gap without.", "The magnetic orders were compared without spin–orbit coupling, which is strong on Ir, and can change which is lowest.", "r²SCAN can choose the wrong magnetic order, or give one to a crystal that really has none."], "caution": "The crystal's structure or ground state is in some doubt; see the notes after the results.", "values": {"mean_charges_e": {"Ba": 1.57, "Ir": 2.29, "O": -1.17}, "mean_basin_volumes_Å3": {"Ba": 23.8, "Ir": 10.5, "O": 14.4}}, "structure": {"cell": {"a": 10.491, "b": 6.074, "c": 6.325, "beta": 123.43}, "sites": [["Ba", "2a", 0, 0, 0], ["Ba", "4i", 0.2413, 0, 0.727], ["Ir", "2d", 0, 0.5, 0.5], ["O", "4i", 0.2924, 0, 0.2045], ["O", "8j", 0.054, 0.2756, 0.3451]], "relaxed_in": "r²SCAN", "starting_structure": "a calculated one from the Open Quantum Materials Database"}, "ground_state": {"method": "r²SCAN", "program": "our DFT code", "energy_above_hull_meV_per_atom": 0, "magnetic_order": "antiferromagnetic"}, "notes_on_the_results": {"notes": ["The remaining notes are on the crystal's structure and ground state.", "Without a U, the gap in r²SCAN of a compound with moments on an open d shell can be several times too narrow."]}, "run_times": {"this_property": ["Our DFT code, r²SCAN single point with Bader charges (20 atoms, 108 k-points, spin-polarised): 26 s on 16 vCPUs (AMD EPYC)."]}}